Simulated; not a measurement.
{"material": "VPd₂ on GaN(0001)", "family": "contacts to nitride semiconductors", "design": {"semiconductor": "GaN", "face": "(0001)", "contact": "VPd2"}, "name": "VPd₂ on GaN(0001)", "semiconductor": "GaN", "semiconductor_face": "(0001)", "contact": "VPd2", "contact_structure": "relaxed from COD 1523676", "contact_space_group": "Immm", "spin": "none, so any magnetic order is left out", "terminating_element": null, "segregated_element": null, "method": "Periodic cells of alternating semiconductor and contact, each with two interfaces and its own orientation of the contact, which takes the strain. The learned potential PET-MAD chose each cell's endings and arrangement. Our DFT code then relaxed all but the semiconductor's middle in r²SCAN (PAW, 480 eV). A barrier joins r²SCAN's Fermi level to the bulk's HSE06 band edges through the electrostatic potential in that middle, with spin–orbit coupling in the valence edge. It is the named face's, and the interface energy is the mean of that face's and the opposite one's. The interface energy is against the bulk semiconductor and the strained contact, whose strain energy is the learned potential's, at the chemical potentials given, which are in the middle of any range that is left free, and against the pure element for any added atoms. That with no reservoir has each cell at the potentials that favour it least, of those that the two crystals allow. A relaxation has settled once its forces are under 0.12 eV/Å and the next step promises under 0.03 eV, or once they are under 0.35 eV/Å and two steps have gained under 0.03 eV.", "check_against_measurements": {"summary": "This method failed its comparison with measurements on such contacts. Against published electron barriers of 13 contacts on GaN and AlN, it was 1.16 eV off (root mean square), though studies of n-type and p-type layers differ by more than that among themselves. Within one study, the difference between two contacts was 1.00 eV off, which is worse than the 0.42 eV of predicting none. AlGaN₂, BN, most compounds and interface energies are unchecked. That comparison came before the search was made to favour stoichiometric faces, and a rerun of most of its cases was still worse than predicting none. The calculated gaps of GaN and AlN are 3.15 and 5.61 eV, against a measured 3.43 (Liu et al., MRS Proceedings) and 6.02 (Physical Review B 82, 075208, 2010). So these values are this method's, and aren't known to be a real contact's.", "properties": {}}, "notes": ["on this polar face the barrier is rough, as the potential's slope in the semiconductor's middle is followed in a straight line to the face", "every interface is clean and at 0 K; the search lets the outer 3 to 4 Å of each crystal mix, which for a reactive metal can take up most or all of the contact, as that may be only 11 Å thick", "the search is short and can miss the lowest arrangement, and the barriers have no image lowering or band bending", "the k-mesh is shifted to leave out the zone's centre, so states at a band's very edge aren't sampled; a negative barrier means that the Fermi level lies in the band, and its size is rough", "VASP supplied the band edges' small steps from the k-mesh to the true extrema, and the spin–orbit shift", "in choosing the cells, any more or less N than a stoichiometric face has was priced at whichever end of the semiconductor's range of chemical potentials favours it least", "the search could add or remove outer atoms, so the element that meets the contact needn't be the one that usually ends this face"], "caution": "Some of these results are doubtful; see the notes after them.", "electron_barrier_eV": 1.09, "hole_barrier_eV": 2.06, "hse06_band_gap_eV": 3.15, "interface_energy_J_per_m2": 1.51, "interface_energy_with_no_reservoir_J_per_m2": 1.54, "values_are": "means over the cells", "cells_without_a_result": 0, "barrier_standard_error_eV": 0.14, "barrier_standard_error_is": "from the 0.27 eV by which such a contact's cells usually scatter", "chemical_potentials_against_the_elements_eV": {"Ga": -0.65, "N": -0.65, "V": -0.42, "Pd": -0.21}, "cells": [{"contact_face": "(001)", "contact_strains_percent": [1.6, -1.4], "area_angstrom2": 61.6, "formula": "Ga63N63Pd36V18", "electron_barrier_eV": 1.16, "hole_barrier_eV": 2.0, "interface_energy_J_per_m2": 1.59, "rough_electron_barrier_at_the_opposite_face_eV": 0.57, "k_mesh": [6, 2, 1], "largest_force_eV_per_angstrom": 0.104, "relaxation_settled": true, "thickest_mixed_layer_angstrom": 0.0, "contact_atoms": 54, "contact_atoms_over_3.6_angstrom_from_the_semiconductors": 32, "structure_from_the_learned_potential": {"lattice_angstrom": [[0.0, 5.523, 0.0], [-11.159, -2.761, 0.0], [-1.102, 0.265, 36.232]], "species": ["Pd", "Pd", "Pd", "Pd", "Pd", "Pd", "Pd", "Pd", "Pd", "Pd", "Pd", "Pd", "V", "V", "V", "V", "V", "V", "N", "N", "N", "N", "N", "N", "N", "Ga", "Ga", "Ga", "Ga", "Ga", "Ga", "Ga", "N", "N", "N", "N", "N", "N", "N", "Ga", "Ga", "Ga", "Ga", "Ga", "Ga", "Ga", "N", "N", "N", "N", "N", "N", "N", "Ga", "Ga", "Ga", "Ga", "Ga", "Ga", "Ga", "N", "N", "N", "N", "N", "N", "N", "Ga", "Ga", "Ga", "Ga", "Ga", "Ga", "Ga", "N", "N", "N", "N", "N", "N", "N", "Ga", "Ga", "Ga", "Ga", "Ga", "Ga", "Ga", "N", "N", "N", "N", "N", "N", "N", "Ga", "Ga", "Ga", "Ga", "Ga", "Ga", "Ga", "N", "N", "N", "N", "N", "N", "N", "Ga", "Ga", "Ga", "Ga", "Ga", "Ga", "Ga", "N", "N", "N", "N", "N", "N", "N", "Ga", "Ga", "Ga", "Ga", "Ga", "Ga", "Ga", "N", "N", "N", "N", "N", "N", "N", "Ga", "Ga", "Ga", "Ga", "Ga", "Ga", "Ga", "Pd", "Pd", "Pd", "Pd", "Pd", "Pd", "Pd", "Pd", "Pd", "Pd", "Pd", "Pd", "V", "V", "V", "V", "V", "V", "Pd", "Pd", "Pd", "Pd", "Pd", "Pd", "Pd", "Pd", "Pd", "Pd", "Pd", "Pd", "V", "V", "V", "V", "V", "V"], "cartesian_positions_angstrom": [[-1.066, 2.929, -15.289], [-8.493, 2.929, -15.29], [-4.78, 2.919, -15.289], [-1.064, 0.162, -15.27], [-8.496, 0.163, -15.269], [-4.781, 0.175, -15.232], [-2.924, 4.322, -13.728], [-6.635, -1.202, -13.727], [-10.304, 1.538, -13.707], [-10.415, -1.225, -13.706], [-2.926, 1.549, -13.655], [-6.632, 1.549, -13.654], [-4.78, 3.068, -12.531], [-8.415, 3.046, -12.53], [-1.146, 3.049, -12.53], [-0.934, 0.049, -12.466], [-8.632, 0.047, -12.466], [-4.78, 0.064, -12.348], [-3.29, -0.01, -10.725], [-6.265, -0.009, -10.725], [-0.088, 0.013, -10.702], [-9.466, 0.013, -10.7], [-8.006, 2.754, -10.688], [-1.548, 2.754, -10.688], [-4.778, 2.75, -10.664], [-3.166, 1.796, -10.092], [-6.388, 1.797, -10.091], [-9.631, 1.844, -10.074], [-11.084, -0.918, -10.074], [-7.855, -0.925, -10.028], [-1.698, 4.598, -10.028], [-4.778, -0.964, -9.906], [-3.178, 1.841, -8.133], [-6.381, 1.841, -8.133], [-9.578, 1.85, -8.136], [-11.14, -0.912, -8.136], [-7.948, -0.915, -8.11], [-1.61, 4.608, -8.11], [-4.78, -0.932, -8.02], [-1.588, 2.76, -7.465], [-7.971, 2.76, -7.465], [-9.556, 0.009, -7.464], [-0.003, 0.009, -7.464], [-4.779, 2.733, -7.438], [-3.181, 0.015, -7.424], [-6.378, 0.015, -7.424], [-9.563, 0.003, -5.528], [-6.38, 0.004, -5.501], [-7.972, 2.761, -5.527], [-3.183, 0.004, -5.501], [-4.781, 2.753, -5.508], [0.0, 0.003, -5.528], [-1.59, 2.761, -5.527], [0.003, 1.843, -4.862], [-7.974, -0.922, -4.858], [-9.565, 1.843, -4.862], [-4.781, -0.922, -4.857], [-6.379, 1.844, -4.852], [-1.588, 4.601, -4.858], [-3.182, 1.844, -4.852], [0.0, 1.841, -2.917], [-7.971, -0.92, -2.917], [-9.565, 1.841, -2.917], [-4.783, -0.92, -2.917], [-6.377, 1.841, -2.917], [-1.594, 4.602, -2.917], [-3.188, 1.841, -2.917], [-9.565, 0.0, -2.277], [-6.377, 0.0, -2.277], [-7.971, 2.761, -2.277], [-3.188, 0.0, -2.277], [-4.783, 2.761, -2.277], [0.0, 0.0, -2.277], [-1.594, 2.761, -2.277], [-9.565, 0.0, -0.32], [-6.377, 0.0, -0.32], [-7.971, 2.761, -0.32], [-3.188, 0.0, -0.32], [-4.783, 2.761, -0.32], [0.0, 0.0, -0.32], [-1.594, 2.761, -0.32], [0.0, 1.841, 0.32], [-7.971, -0.92, 0.32], [-9.565, 1.841, 0.32], [-4.783, -0.92, 0.32], [-6.377, 1.841, 0.32], [-1.594, 4.602, 0.32], [-3.188, 1.841, 0.32], [0.0, 1.841, 2.277], [-7.971, -0.92, 2.277], [-9.565, 1.841, 2.277], [-4.783, -0.92, 2.277], [-6.377, 1.841, 2.277], [-1.594, 4.602, 2.277], [-3.188, 1.841, 2.277], [-9.565, 0.0, 2.917], [-6.377, 0.0, 2.917], [-7.971, 2.761, 2.917], [-3.188, 0.0, 2.917], [-4.783, 2.761, 2.917], [0.0, 0.0, 2.917], [-1.594, 2.761, 2.917], [-9.567, -0.0, 4.874], [-6.376, -0.0, 4.875], [-7.97, 2.759, 4.876], [-3.191, -0.001, 4.878], [-4.782, 2.76, 4.878], [-0.003, -0.002, 4.877], [-1.597, 2.761, 4.875], [-0.002, 1.841, 5.495], [-7.971, -0.92, 5.494], [-9.566, 1.841, 5.501], [-4.785, -0.921, 5.504], [-6.375, 1.839, 5.505], [-1.598, 4.6, 5.506], [-3.188, 1.84, 5.505], [-7.974, -0.92, 7.456], [-0.002, 1.841, 7.458], [-4.791, -0.921, 7.473], [-3.184, 1.84, 7.474], [-9.568, 1.841, 7.468], [-6.373, 1.837, 7.474], [-1.603, 4.599, 7.475], [-9.567, -0.007, 8.073], [-7.969, 2.769, 8.073], [-0.007, 0.008, 8.075], [-6.388, -0.006, 8.091], [-1.587, 2.756, 8.092], [-3.2, 0.0, 8.091], [-4.776, 2.762, 8.089], [-9.567, -0.024, 10.041], [-7.966, 2.761, 10.043], [-0.015, -0.002, 10.045], [-4.761, 2.75, 10.068], [-3.22, -0.013, 10.07], [-6.416, -0.025, 10.072], [-1.563, 2.737, 10.074], [-9.568, 1.834, 10.618], [-6.388, 1.833, 10.664], [-1.59, 4.594, 10.673], [-3.187, 1.827, 10.743], [-4.795, -0.935, 10.75], [-11.144, -0.947, 10.803], [-7.994, -0.949, 10.808], [-9.599, 0.392, 12.684], [-9.605, -2.296, 12.704], [-5.902, 0.4, 12.716], [-2.138, 3.164, 12.722], [-2.175, 0.433, 12.735], [-5.872, 3.199, 12.733], [-7.76, 1.816, 14.174], [-0.284, 4.577, 14.177], [-4.03, 1.809, 14.191], [-4.016, -0.953, 14.194], [-7.747, -0.956, 14.208], [-0.297, 1.805, 14.209], [-5.883, 0.432, 15.458], [-9.601, 0.427, 15.458], [-2.162, 3.193, 15.463], [-5.883, 3.19, 15.483], [-2.162, 0.43, 15.484], [-9.601, -2.327, 15.503], [-4.024, 1.812, 16.846], [-7.737, 1.811, 16.843], [-0.303, 4.574, 16.843], [-4.028, -0.945, 16.845], [-7.735, -0.944, 16.85], [-0.303, 1.814, 16.852], [-5.881, 3.193, 18.288], [-9.596, -2.328, 18.283], [-2.163, 0.432, 18.292], [-5.88, 0.436, 18.313], [-9.6, 0.433, 18.293], [-2.167, 3.196, 18.285], [-7.736, -0.944, 19.617], [-0.305, 1.81, 19.611], [-4.019, 1.805, 19.626], [-7.747, 1.805, 19.625], [-0.302, 4.572, 19.61], [-4.03, -0.944, 19.617]]}, "structure_relaxed_in_r2scan": {"lattice_angstrom": [[0.0, 5.523, 0.0], [-11.159, -2.761, 0.0], [-1.105, 0.251, 36.175]], "species": ["Pd", "Pd", "Pd", "Pd", "Pd", "Pd", "Pd", "Pd", "Pd", "Pd", "Pd", "Pd", "V", "V", "V", "V", "V", "V", "N", "N", "N", "N", "N", "N", "N", "Ga", "Ga", "Ga", "Ga", "Ga", "Ga", "Ga", "N", "N", "N", "N", "N", "N", "N", "Ga", "Ga", "Ga", "Ga", "Ga", "Ga", "Ga", "N", "N", "N", "N", "N", "N", "N", "Ga", "Ga", "Ga", "Ga", "Ga", "Ga", "Ga", "N", "N", "N", "N", "N", "N", "N", "Ga", "Ga", "Ga", "Ga", "Ga", "Ga", "Ga", "N", "N", "N", "N", "N", "N", "N", "Ga", "Ga", "Ga", "Ga", "Ga", "Ga", "Ga", "N", "N", "N", "N", "N", "N", "N", "Ga", "Ga", "Ga", "Ga", "Ga", "Ga", "Ga", "N", "N", "N", "N", "N", "N", "N", "Ga", "Ga", "Ga", "Ga", "Ga", "Ga", "Ga", "N", "N", "N", "N", "N", "N", "N", "Ga", "Ga", "Ga", "Ga", "Ga", "Ga", "Ga", "N", "N", "N", "N", "N", "N", "N", "Ga", "Ga", "Ga", "Ga", "Ga", "Ga", "Ga", "Pd", "Pd", "Pd", "Pd", "Pd", "Pd", "Pd", "Pd", "Pd", "Pd", "Pd", "Pd", "V", "V", "V", "V", "V", "V", "Pd", "Pd", "Pd", "Pd", "Pd", "Pd", "Pd", "Pd", "Pd", "Pd", "Pd", "Pd", "V", "V", "V", "V", "V", "V"], "cartesian_positions_angstrom": [[-1.067, 2.944, -15.242], [-8.492, 2.942, -15.246], [-4.781, 2.938, -15.243], [-1.072, 0.173, -15.233], [-8.486, 0.174, -15.232], [-4.778, 0.191, -15.203], [-2.937, 4.333, -13.719], [-6.628, -1.189, -13.72], [-10.308, 1.557, -13.713], [-10.408, -1.206, -13.713], [-2.925, 1.566, -13.66], [-6.628, 1.566, -13.66], [-4.782, 3.074, -12.536], [-8.395, 3.038, -12.55], [-1.162, 3.041, -12.546], [-0.924, 0.074, -12.504], [-8.635, 0.079, -12.5], [-4.779, 0.1, -12.365], [-3.301, -0.005, -10.691], [-6.265, -0.006, -10.691], [-0.112, 0.012, -10.69], [-9.452, 0.01, -10.69], [-8.013, 2.759, -10.687], [-1.552, 2.759, -10.686], [-4.782, 2.756, -10.653], [-3.169, 1.804, -10.096], [-6.396, 1.803, -10.097], [-9.646, 1.847, -10.096], [-11.078, -0.915, -10.094], [-7.856, -0.921, -10.038], [-1.709, 4.604, -10.04], [-4.783, -0.961, -9.91], [-3.182, 1.838, -8.109], [-6.382, 1.838, -8.109], [-9.579, 1.846, -8.127], [-11.145, -0.915, -8.126], [-7.952, -0.922, -8.093], [-1.612, 4.601, -8.094], [-4.782, -0.938, -8.0], [-1.59, 2.755, -7.474], [-7.975, 2.754, -7.474], [-9.559, 0.005, -7.48], [-0.006, 0.004, -7.48], [-4.782, 2.73, -7.44], [-3.184, 0.009, -7.434], [-6.381, 0.009, -7.434], [-9.564, 0.001, -5.52], [-6.38, 0.001, -5.49], [-7.975, 2.759, -5.516], [-3.184, 0.001, -5.49], [-4.782, 2.75, -5.492], [-0.001, 0.001, -5.52], [-1.59, 2.759, -5.516], [0.002, 1.84, -4.874], [-7.976, -0.923, -4.87], [-9.567, 1.84, -4.874], [-4.782, -0.924, -4.868], [-6.382, 1.841, -4.862], [-1.589, 4.6, -4.87], [-3.183, 1.841, -4.862], [0.0, 1.841, -2.917], [-7.971, -0.92, -2.917], [-9.565, 1.841, -2.917], [-4.783, -0.92, -2.917], [-6.377, 1.841, -2.917], [-1.594, 4.602, -2.917], [-3.188, 1.841, -2.917], [-9.565, 0.0, -2.277], [-6.377, 0.0, -2.277], [-7.971, 2.761, -2.277], [-3.188, 0.0, -2.277], [-4.783, 2.761, -2.277], [0.0, 0.0, -2.277], [-1.594, 2.761, -2.277], [-9.565, 0.0, -0.32], [-6.377, 0.0, -0.32], [-7.971, 2.761, -0.32], [-3.188, 0.0, -0.32], [-4.783, 2.761, -0.32], [0.0, 0.0, -0.32], [-1.594, 2.761, -0.32], [0.0, 1.841, 0.32], [-7.971, -0.92, 0.32], [-9.565, 1.841, 0.32], [-4.783, -0.92, 0.32], [-6.377, 1.841, 0.32], [-1.594, 4.602, 0.32], [-3.188, 1.841, 0.32], [0.0, 1.841, 2.277], [-7.971, -0.92, 2.277], [-9.565, 1.841, 2.277], [-4.783, -0.92, 2.277], [-6.377, 1.841, 2.277], [-1.594, 4.602, 2.277], [-3.188, 1.841, 2.277], [-9.565, 0.0, 2.917], [-6.377, 0.0, 2.917], [-7.971, 2.761, 2.917], [-3.188, 0.0, 2.917], [-4.783, 2.761, 2.917], [0.0, 0.0, 2.917], [-1.594, 2.761, 2.917], [-9.566, 0.003, 4.863], [-6.377, 0.002, 4.865], [-7.97, 2.761, 4.867], [-3.19, 0.001, 4.868], [-4.782, 2.762, 4.868], [-0.002, -0.0, 4.867], [-1.596, 2.764, 4.865], [-0.001, 1.843, 5.505], [-7.972, -0.918, 5.504], [-9.566, 1.842, 5.514], [-4.785, -0.919, 5.514], [-6.375, 1.841, 5.517], [-1.598, 4.603, 5.516], [-3.187, 1.842, 5.515], [-7.974, -0.916, 7.446], [0.002, 1.845, 7.447], [-4.792, -0.918, 7.462], [-3.181, 1.843, 7.464], [-9.567, 1.844, 7.463], [-6.372, 1.842, 7.467], [-1.603, 4.603, 7.467], [-9.565, -0.006, 8.103], [-7.968, 2.775, 8.098], [-0.006, 0.013, 8.098], [-6.391, -0.005, 8.114], [-1.582, 2.757, 8.114], [-3.202, 0.004, 8.112], [-4.772, 2.766, 8.11], [-9.562, -0.031, 10.043], [-7.962, 2.765, 10.042], [-0.016, 0.002, 10.042], [-4.75, 2.75, 10.06], [-3.227, -0.014, 10.062], [-6.42, -0.029, 10.063], [-1.552, 2.734, 10.064], [-9.566, 1.829, 10.642], [-6.383, 1.83, 10.685], [-1.592, 4.592, 10.696], [-3.177, 1.827, 10.776], [-4.8, -0.936, 10.788], [-11.138, -0.95, 10.858], [-7.991, -0.952, 10.871], [-9.604, 0.403, 12.703], [-9.605, -2.298, 12.696], [-5.908, 0.408, 12.722], [-2.139, 3.172, 12.724], [-2.167, 0.435, 12.724], [-5.882, 3.201, 12.721], [-7.758, 1.819, 14.148], [-0.288, 4.579, 14.15], [-4.032, 1.809, 14.148], [-4.015, -0.955, 14.147], [-7.749, -0.962, 14.151], [-0.303, 1.799, 14.155], [-5.886, 0.436, 15.443], [-9.603, 0.434, 15.442], [-2.164, 3.196, 15.457], [-5.884, 3.191, 15.475], [-2.167, 0.428, 15.478], [-9.604, -2.336, 15.493], [-4.026, 1.813, 16.817], [-7.739, 1.813, 16.82], [-0.307, 4.575, 16.82], [-4.032, -0.944, 16.815], [-7.74, -0.944, 16.816], [-0.304, 1.814, 16.818], [-5.884, 3.195, 18.254], [-9.602, -2.328, 18.25], [-2.168, 0.432, 18.26], [-5.883, 0.433, 18.281], [-9.602, 0.432, 18.264], [-2.168, 3.196, 18.257], [-7.734, -0.947, 19.572], [-0.31, 1.812, 19.578], [-4.025, 1.81, 19.587], [-7.745, 1.808, 19.582], [-0.3, 4.574, 19.574], [-4.031, -0.946, 19.569]]}}, {"contact_face": "(011)", "contact_strains_percent": [5.4, 1.6], "area_angstrom2": 52.8, "formula": "Ga54N54Pd32V14", "electron_barrier_eV": 1.2, "hole_barrier_eV": 1.95, "interface_energy_J_per_m2": 1.41, "rough_electron_barrier_at_the_opposite_face_eV": 0.74, "k_mesh": [6, 4, 1], "largest_force_eV_per_angstrom": 0.103, "relaxation_settled": true, "thickest_mixed_layer_angstrom": 2.5, "contact_atoms": 46, "contact_atoms_over_3.6_angstrom_from_the_semiconductors": 29, "structure_from_the_learned_potential": {"lattice_angstrom": [[0.0, 5.523, 0.0], [-9.565, 0.0, 0.0], [0.241, -2.271, 36.411]], "species": ["Pd", "Pd", "Pd", "Pd", "Pd", "Pd", "Pd", "Pd", "Ga", "V", "V", "N", "N", "N", "N", "N", "N", "Ga", "Ga", "Ga", "Ga", "Ga", "N", "N", "N", "N", "N", "N", "Ga", "Ga", "Ga", "Ga", "Ga", "Ga", "N", "N", "N", "N", "N", "N", "Ga", "Ga", "Ga", "Ga", "Ga", "Ga", "N", "N", "N", "N", "N", "N", "Ga", "Ga", "Ga", "Ga", "Ga", "Ga", "N", "N", "N", "N", "N", "N", "Ga", "Ga", "Ga", "Ga", "Ga", "Ga", "N", "N", "N", "N", "N", "N", "Ga", "Ga", "Ga", "Ga", "Ga", "Ga", "N", "N", "N", "N", "N", "N", "Ga", "Ga", "Ga", "Ga", "Ga", "Ga", "N", "N", "N", "N", "N", "N", "Ga", "Ga", "Ga", "Ga", "Ga", "Ga", "N", "N", "N", "N", "N", "N", "Ga", "Ga", "Ga", "Ga", "Ga", "Ga", "Pd", "Pd", "Pd", "Pd", "Pd", "Pd", "Pd", "Pd", "V", "V", "V", "V", "Pd", "Pd", "Pd", "Pd", "Pd", "Pd", "Pd", "Pd", "V", "V", "V", "V", "Pd", "Pd", "Pd", "Pd", "Pd", "Pd", "Pd", "Pd", "V", "V", "V", "V"], "cartesian_positions_angstrom": [[-2.963, 4.118, -14.33], [-3.025, 1.441, -14.392], [-7.833, 5.524, -14.312], [-7.854, 2.796, -14.301], [-5.703, 1.444, -13.118], [-5.662, 4.216, -13.006], [-0.802, 5.462, -12.98], [-0.871, 2.696, -12.922], [-3.564, 5.596, -12.499], [-8.33, 1.416, -12.158], [-3.184, 1.897, -10.016], [-9.49, 0.067, -10.777], [-6.376, -0.059, -10.723], [-1.692, 2.771, -10.537], [-7.988, 2.621, -10.715], [-3.209, 0.101, -10.582], [-4.677, 2.712, -10.462], [-7.951, 4.535, -10.153], [-1.55, 4.66, -10.113], [-4.822, 4.602, -10.012], [-0.087, 1.836, -9.936], [-6.333, 1.746, -10.042], [-1.572, 4.63, -8.14], [-7.976, 4.577, -8.16], [-4.782, 4.61, -8.073], [0.001, 1.84, -8.045], [-6.383, 1.829, -8.098], [-3.176, 1.854, -8.13], [-3.174, -0.02, -7.454], [-1.574, 2.802, -7.445], [-4.809, 2.768, -7.453], [-9.542, 5.505, -7.448], [-6.398, 5.511, -7.455], [-7.958, 2.767, -7.446], [-6.382, -0.004, -5.515], [-7.967, 2.762, -5.51], [-3.182, 0.005, -5.522], [-4.782, 2.758, -5.519], [0.006, -0.004, -5.513], [-1.597, 2.77, -5.515], [-7.968, 4.6, -4.854], [0.003, 1.841, -4.864], [-4.783, 4.604, -4.865], [-6.376, 1.837, -4.86], [-1.59, 4.609, -4.856], [-3.188, 1.845, -4.862], [-7.971, 4.602, -2.917], [0.0, 1.841, -2.917], [-4.783, 4.602, -2.917], [-6.377, 1.841, -2.917], [-1.594, 4.602, -2.917], [-3.188, 1.841, -2.917], [-6.377, 0.0, -2.277], [-7.971, 2.761, -2.277], [-3.188, 0.0, -2.277], [-4.783, 2.761, -2.277], [0.0, 0.0, -2.277], [-1.594, 2.761, -2.277], [-6.377, 0.0, -0.32], [-7.971, 2.761, -0.32], [-3.188, 0.0, -0.32], [-4.783, 2.761, -0.32], [0.0, 0.0, -0.32], [-1.594, 2.761, -0.32], [-7.971, 4.602, 0.32], [0.0, 1.841, 0.32], [-4.783, 4.602, 0.32], [-6.377, 1.841, 0.32], [-1.594, 4.602, 0.32], [-3.188, 1.841, 0.32], [-7.971, 4.602, 2.277], [0.0, 1.841, 2.277], [-4.783, 4.602, 2.277], [-6.377, 1.841, 2.277], [-1.594, 4.602, 2.277], [-3.188, 1.841, 2.277], [-6.377, 0.0, 2.917], [-7.971, 2.761, 2.917], [-3.188, 0.0, 2.917], [-4.783, 2.761, 2.917], [0.0, 0.0, 2.917], [-1.594, 2.761, 2.917], [-6.379, 0.0, 4.877], [-7.971, 2.76, 4.876], [-3.188, -0.003, 4.874], [-4.788, 2.76, 4.874], [-0.002, 0.0, 4.874], [-1.594, 2.761, 4.875], [-7.974, 4.602, 5.502], [0.0, 1.84, 5.504], [-4.784, 4.601, 5.501], [-6.379, 1.841, 5.512], [-1.593, 4.602, 5.508], [-3.191, 1.841, 5.494], [-3.19, 1.84, 7.45], [-7.976, 4.601, 7.463], [-0.002, 1.838, 7.467], [-4.786, 4.597, 7.462], [-1.593, 4.604, 7.475], [-6.382, 1.843, 7.482], [-1.601, 2.753, 8.078], [-6.382, 5.513, 8.082], [-3.198, 0.008, 8.076], [-7.984, 2.77, 8.097], [-9.558, 0.003, 8.098], [-4.771, 2.759, 8.091], [-1.604, 2.743, 10.042], [-3.209, 0.008, 10.035], [-7.993, 2.776, 10.069], [-6.383, 5.512, 10.051], [-4.765, 2.753, 10.065], [-9.548, 0.001, 10.081], [-6.395, 1.845, 10.624], [-1.623, 4.608, 10.634], [-4.766, 4.597, 10.719], [-9.564, 1.848, 10.746], [-7.966, 4.597, 10.798], [-3.179, 1.826, 10.816], [-1.372, 3.296, 12.806], [-1.373, 0.58, 12.767], [-6.266, 4.606, 12.848], [-6.161, 1.851, 13.068], [-8.792, 4.682, 13.343], [-3.959, 0.465, 13.123], [-8.729, 1.911, 13.362], [-3.956, 3.246, 13.108], [-2.405, 4.635, 14.723], [-2.467, 1.871, 14.769], [-7.205, 3.373, 14.937], [-7.218, 0.414, 14.951], [-4.96, 4.652, 15.458], [-0.34, 0.506, 15.611], [-5.032, 1.886, 15.59], [-0.328, 3.26, 15.598], [-7.911, 4.641, 17.068], [-2.946, 0.495, 16.916], [-7.81, 1.885, 17.024], [-2.967, 3.276, 16.902], [-0.895, 4.619, 17.789], [-5.687, 0.387, 17.667], [-0.872, 1.906, 17.781], [-5.684, 3.384, 17.662], [-4.012, 4.651, 19.198], [-8.81, 0.505, 19.3], [-4.026, 1.892, 19.093], [-8.811, 3.259, 19.329], [-6.553, 4.648, 19.84], [-1.81, 0.51, 19.796], [-6.557, 1.888, 19.731], [-1.811, 3.26, 19.827], [-9.73, 4.65, 21.328], [-4.895, 0.599, 21.245], [-9.755, 1.849, 21.321], [-4.89, 3.198, 21.23]]}, "structure_relaxed_in_r2scan": {"lattice_angstrom": [[0.0, 5.523, 0.0], [-9.565, 0.0, 0.0], [0.013, -2.708, 36.412]], "species": ["Pd", "Pd", "Pd", "Pd", "Pd", "Pd", "Pd", "Pd", "Ga", "V", "V", "N", "N", "N", "N", "N", "N", "Ga", "Ga", "Ga", "Ga", "Ga", "N", "N", "N", "N", "N", "N", "Ga", "Ga", "Ga", "Ga", "Ga", "Ga", "N", "N", "N", "N", "N", "N", "Ga", "Ga", "Ga", "Ga", "Ga", "Ga", "N", "N", "N", "N", "N", "N", "Ga", "Ga", "Ga", "Ga", "Ga", "Ga", "N", "N", "N", "N", "N", "N", "Ga", "Ga", "Ga", "Ga", "Ga", "Ga", "N", "N", "N", "N", "N", "N", "Ga", "Ga", "Ga", "Ga", "Ga", "Ga", "N", "N", "N", "N", "N", "N", "Ga", "Ga", "Ga", "Ga", "Ga", "Ga", "N", "N", "N", "N", "N", "N", "Ga", "Ga", "Ga", "Ga", "Ga", "Ga", "N", "N", "N", "N", "N", "N", "Ga", "Ga", "Ga", "Ga", "Ga", "Ga", "Pd", "Pd", "Pd", "Pd", "Pd", "Pd", "Pd", "Pd", "V", "V", "V", "V", "Pd", "Pd", "Pd", "Pd", "Pd", "Pd", "Pd", "Pd", "V", "V", "V", "V", "Pd", "Pd", "Pd", "Pd", "Pd", "Pd", "Pd", "Pd", "V", "V", "V", "V"], "cartesian_positions_angstrom": [[-2.676, 4.522, -14.337], [-2.707, 1.812, -14.317], [-7.49, 6.021, -14.357], [-7.45, 3.281, -14.452], [-5.357, 1.919, -13.08], [-5.472, 4.646, -13.073], [-0.295, 5.863, -12.87], [-0.816, 3.125, -12.854], [-3.379, 5.871, -12.49], [-8.155, 2.175, -12.52], [-3.174, 1.906, -10.012], [-9.581, -0.006, -10.648], [-6.349, -0.057, -10.717], [-1.687, 2.77, -10.512], [-7.961, 2.692, -10.724], [-3.185, 0.119, -10.541], [-4.666, 2.716, -10.46], [-7.957, 4.608, -10.17], [-1.566, 4.64, -10.032], [-4.814, 4.613, -10.042], [-0.04, 1.794, -10.026], [-6.338, 1.742, -10.084], [-1.59, 4.618, -8.069], [-7.965, 4.594, -8.145], [-4.771, 4.61, -8.076], [0.013, 1.852, -8.08], [-6.379, 1.839, -8.112], [-3.174, 1.853, -8.108], [-3.183, -0.014, -7.438], [-1.562, 2.782, -7.444], [-4.805, 2.77, -7.463], [-9.537, 5.52, -7.469], [-6.39, 5.518, -7.477], [-7.958, 2.777, -7.472], [-6.377, 0.004, -5.516], [-7.964, 2.766, -5.511], [-3.185, 0.01, -5.498], [-4.778, 2.763, -5.513], [0.01, 0.004, -5.512], [-1.592, 2.766, -5.502], [-7.966, 4.604, -4.868], [0.009, 1.843, -4.87], [-4.786, 4.608, -4.87], [-6.376, 1.841, -4.87], [-1.584, 4.612, -4.866], [-3.187, 1.849, -4.863], [-7.971, 4.602, -2.917], [0.0, 1.841, -2.917], [-4.783, 4.602, -2.917], [-6.377, 1.841, -2.917], [-1.594, 4.602, -2.917], [-3.188, 1.841, -2.917], [-6.377, 0.0, -2.277], [-7.971, 2.761, -2.277], [-3.188, 0.0, -2.277], [-4.783, 2.761, -2.277], [0.0, 0.0, -2.277], [-1.594, 2.761, -2.277], [-6.377, 0.0, -0.32], [-7.971, 2.761, -0.32], [-3.188, 0.0, -0.32], [-4.783, 2.761, -0.32], [0.0, 0.0, -0.32], [-1.594, 2.761, -0.32], [-7.971, 4.602, 0.32], [0.0, 1.841, 0.32], [-4.783, 4.602, 0.32], [-6.377, 1.841, 0.32], [-1.594, 4.602, 0.32], [-3.188, 1.841, 0.32], [-7.971, 4.602, 2.277], [0.0, 1.841, 2.277], [-4.783, 4.602, 2.277], [-6.377, 1.841, 2.277], [-1.594, 4.602, 2.277], [-3.188, 1.841, 2.277], [-6.377, 0.0, 2.917], [-7.971, 2.761, 2.917], [-3.188, 0.0, 2.917], [-4.783, 2.761, 2.917], [0.0, 0.0, 2.917], [-1.594, 2.761, 2.917], [-6.378, 0.002, 4.87], [-7.969, 2.76, 4.871], [-3.189, -0.001, 4.87], [-4.787, 2.759, 4.867], [-0.002, -0.001, 4.868], [-1.595, 2.763, 4.867], [-7.972, 4.603, 5.506], [-0.001, 1.841, 5.504], [-4.785, 4.599, 5.506], [-6.377, 1.84, 5.521], [-1.594, 4.603, 5.513], [-3.19, 1.844, 5.501], [-3.188, 1.848, 7.448], [-7.974, 4.603, 7.456], [-0.004, 1.841, 7.453], [-4.786, 4.594, 7.454], [-1.594, 4.606, 7.47], [-6.377, 1.839, 7.483], [-1.597, 2.754, 8.097], [-6.376, 5.504, 8.104], [-3.204, 0.013, 8.086], [-7.987, 2.767, 8.099], [-9.558, 0.008, 8.102], [-4.768, 2.761, 8.117], [-1.596, 2.747, 10.054], [-3.215, 0.02, 10.021], [-8.001, 2.774, 10.048], [-6.376, 5.504, 10.061], [-4.761, 2.754, 10.08], [-9.549, 0.01, 10.066], [-6.401, 1.846, 10.619], [-1.625, 4.626, 10.617], [-4.746, 4.6, 10.787], [-9.555, 1.844, 10.789], [-7.987, 4.592, 10.802], [-3.183, 1.824, 10.867], [-1.559, 3.244, 12.727], [-1.522, 0.54, 12.745], [-6.42, 4.654, 12.805], [-6.296, 1.877, 13.059], [-8.94, 4.638, 13.354], [-4.1, 0.493, 13.166], [-8.908, 1.886, 13.375], [-4.113, 3.299, 13.182], [-2.48, 4.612, 14.704], [-2.505, 1.876, 14.75], [-7.288, 3.356, 14.832], [-7.318, 0.451, 14.863], [-5.079, 4.66, 15.514], [-0.378, 0.497, 15.635], [-5.094, 1.896, 15.579], [-0.373, 3.251, 15.62], [-7.827, 4.647, 16.999], [-2.964, 0.494, 16.88], [-7.792, 1.894, 16.965], [-2.973, 3.267, 16.88], [-0.862, 4.622, 17.829], [-5.623, 0.479, 17.728], [-0.866, 1.893, 17.82], [-5.614, 3.32, 17.712], [-3.898, 4.648, 19.149], [-8.729, 0.502, 19.258], [-3.908, 1.886, 19.107], [-8.725, 3.256, 19.291], [-6.452, 4.66, 19.792], [-1.712, 0.482, 19.866], [-6.458, 1.917, 19.754], [-1.717, 3.237, 19.881], [-9.669, 4.652, 21.339], [-4.761, 0.548, 21.26], [-9.597, 1.822, 21.428], [-4.761, 3.257, 21.251]]}}, {"contact_face": "(010)", "contact_strains_percent": [1.6, -3.5], "area_angstrom2": 44.0, "formula": "Ga45N45Pd28V14", "electron_barrier_eV": 1.0, "hole_barrier_eV": 2.15, "interface_energy_J_per_m2": 1.53, "rough_electron_barrier_at_the_opposite_face_eV": 1.16, "k_mesh": [6, 4, 1], "largest_force_eV_per_angstrom": 0.068, "relaxation_settled": true, "thickest_mixed_layer_angstrom": 2.4, "contact_atoms": 42, "contact_atoms_over_3.6_angstrom_from_the_semiconductors": 26, "structure_from_the_learned_potential": {"lattice_angstrom": [[0.0, 5.523, 0.0], [-7.971, -2.761, 0.0], [-0.015, 0.335, 36.969]], "species": ["V", "V", "Pd", "Pd", "Pd", "Pd", "Pd", "Pd", "Pd", "Pd", "V", "V", "N", "N", "N", "N", "N", "Ga", "Ga", "Ga", "Ga", "Ga", "N", "N", "N", "N", "N", "Ga", "Ga", "Ga", "Ga", "Ga", "N", "N", "N", "N", "N", "Ga", "Ga", "Ga", "Ga", "Ga", "N", "N", "N", "N", "N", "Ga", "Ga", "Ga", "Ga", "Ga", "N", "N", "N", "N", "N", "Ga", "Ga", "Ga", "Ga", "Ga", "N", "N", "N", "N", "N", "Ga", "Ga", "Ga", "Ga", "Ga", "N", "N", "N", "N", "N", "Ga", "Ga", "Ga", "Ga", "Ga", "Ga", "N", "N", "N", "N", "Ga", "Ga", "Ga", "Ga", "N", "N", "N", "N", "Ga", "N", "Ga", "V", "Ga", "Ga", "N", "Pd", "Pd", "V", "Pd", "Pd", "Ga", "Pd", "V", "V", "Pd", "Pd", "Pd", "V", "V", "Pd", "Pd", "Pd", "Pd", "V", "V", "Pd", "Pd", "Pd", "Pd", "V", "V", "Pd", "Pd", "Pd", "Pd"], "cartesian_positions_angstrom": [[-2.38, 1.427, -14.545], [-2.374, 4.19, -14.544], [-7.669, -1.344, -14.535], [-5.057, -1.344, -14.535], [-7.663, 1.43, -14.5], [-5.06, 1.431, -14.502], [-3.679, 2.81, -12.698], [-1.078, 0.05, -12.705], [-1.032, 2.799, -12.651], [-3.727, 0.034, -12.648], [-6.364, -0.034, -12.632], [-6.359, 2.964, -12.385], [-4.929, 2.775, -10.781], [-7.818, 2.775, -10.776], [-6.371, -0.017, -10.722], [-1.576, 2.756, -10.601], [-3.196, -0.006, -10.598], [-3.212, 1.85, -10.111], [-1.558, 4.612, -10.11], [-7.969, -0.952, -10.043], [-4.774, -0.951, -10.043], [-6.374, 1.766, -9.948], [-3.205, 1.864, -8.134], [-1.572, 4.625, -8.134], [-4.79, -0.929, -8.099], [-7.958, -0.929, -8.099], [-6.374, 1.822, -8.055], [-3.18, 0.015, -7.491], [-1.597, 2.776, -7.491], [-0.006, 0.002, -7.436], [-4.771, 2.763, -7.437], [-6.374, -0.025, -7.424], [-6.375, -0.003, -5.493], [-3.186, 0.002, -5.531], [-4.78, 2.762, -5.501], [0.0, 0.0, -5.5], [-1.594, 2.763, -5.531], [-0.006, 1.844, -4.863], [-4.773, -0.918, -4.863], [-6.375, 1.842, -4.859], [-1.598, 4.6, -4.87], [-3.181, 1.839, -4.87], [0.0, 1.841, -2.917], [-4.783, -0.92, -2.917], [-6.377, 1.841, -2.917], [-1.594, 4.602, -2.917], [-3.188, 1.841, -2.917], [-6.377, 0.0, -2.277], [-3.188, 0.0, -2.277], [-4.783, 2.761, -2.277], [0.0, 0.0, -2.277], [-1.594, 2.761, -2.277], [-6.377, 0.0, -0.32], [-3.188, 0.0, -0.32], [-4.783, 2.761, -0.32], [0.0, 0.0, -0.32], [-1.594, 2.761, -0.32], [0.0, 1.841, 0.32], [-4.783, -0.92, 0.32], [-6.377, 1.841, 0.32], [-1.594, 4.602, 0.32], [-3.188, 1.841, 0.32], [0.0, 1.841, 2.277], [-4.783, -0.92, 2.277], [-6.377, 1.841, 2.277], [-1.594, 4.602, 2.277], [-3.188, 1.841, 2.277], [-6.377, 0.0, 2.917], [-3.188, 0.0, 2.917], [-4.783, 2.761, 2.917], [0.0, 0.0, 2.917], [-1.594, 2.761, 2.917], [-6.379, 0.0, 4.88], [-3.194, -0.004, 4.88], [-4.789, 2.764, 4.882], [0.003, 0.004, 4.883], [-1.592, 2.758, 4.881], [0.004, 1.843, 5.505], [-4.79, -0.919, 5.504], [-6.378, 1.837, 5.501], [-1.593, 4.603, 5.492], [-3.193, 1.842, 5.492], [-6.38, -0.002, 8.113], [-4.801, -0.92, 7.486], [-3.199, 1.843, 7.451], [-1.591, 4.603, 7.452], [-6.379, 1.827, 7.484], [-4.781, 2.761, 8.075], [-3.187, 0.0, 8.067], [-0.008, 5.521, 8.076], [-1.603, 2.761, 8.067], [-7.96, -0.92, 7.486], [-3.176, -0.02, 9.996], [-4.823, 2.757, 10.062], [-1.615, 2.742, 9.997], [-0.082, 1.856, 10.836], [0.032, 5.518, 10.064], [-3.152, 1.796, 10.756], [-6.381, 1.905, 10.67], [-1.641, 4.559, 10.758], [-4.71, -0.906, 10.834], [-6.381, 0.072, 10.241], [-3.781, 3.19, 12.85], [-1.004, 0.434, 12.853], [-6.375, 0.353, 12.808], [-3.721, 0.435, 12.89], [-1.063, 3.203, 12.892], [-6.379, 3.068, 13.058], [-7.699, -0.966, 14.831], [-2.394, 4.538, 14.827], [-2.391, 1.776, 14.826], [-5.054, -0.967, 14.831], [-7.698, 1.741, 14.851], [-5.055, 1.74, 14.851], [-6.377, 3.144, 16.728], [-6.377, 0.387, 16.753], [-1.081, 0.388, 16.721], [-1.09, 3.146, 16.742], [-3.693, 0.382, 16.744], [-3.702, 3.147, 16.723], [-2.391, 1.764, 18.634], [-2.391, 4.524, 18.634], [-5.066, 1.766, 18.634], [-5.067, -0.994, 18.637], [-7.688, 1.764, 18.634], [-7.687, -0.994, 18.638], [-6.378, 3.136, 20.508], [-6.377, 0.39, 20.561], [-1.08, 0.382, 20.53], [-1.078, 3.15, 20.551], [-3.704, 0.386, 20.552], [-3.702, 3.141, 20.532]]}, "structure_relaxed_in_r2scan": {"lattice_angstrom": [[0.0, 5.523, 0.0], [-7.971, -2.761, 0.0], [-0.006, 0.405, 37.08]], "species": ["V", "V", "Pd", "Pd", "Pd", "Pd", "Pd", "Pd", "Pd", "Pd", "V", "V", "N", "N", "N", "N", "N", "Ga", "Ga", "Ga", "Ga", "Ga", "N", "N", "N", "N", "N", "Ga", "Ga", "Ga", "Ga", "Ga", "N", "N", "N", "N", "N", "Ga", "Ga", "Ga", "Ga", "Ga", "N", "N", "N", "N", "N", "Ga", "Ga", "Ga", "Ga", "Ga", "N", "N", "N", "N", "N", "Ga", "Ga", "Ga", "Ga", "Ga", "N", "N", "N", "N", "N", "Ga", "Ga", "Ga", "Ga", "Ga", "N", "N", "N", "N", "N", "Ga", "Ga", "Ga", "Ga", "Ga", "Ga", "N", "N", "N", "N", "Ga", "Ga", "Ga", "Ga", "N", "N", "N", "N", "Ga", "N", "Ga", "V", "Ga", "Ga", "N", "Pd", "Pd", "V", "Pd", "Pd", "Ga", "Pd", "V", "V", "Pd", "Pd", "Pd", "V", "V", "Pd", "Pd", "Pd", "Pd", "V", "V", "Pd", "Pd", "Pd", "Pd", "V", "V", "Pd", "Pd", "Pd", "Pd"], "cartesian_positions_angstrom": [[-2.393, 1.388, -14.551], [-2.388, 4.151, -14.551], [-7.69, -1.385, -14.569], [-5.062, -1.382, -14.574], [-7.687, 1.375, -14.534], [-5.071, 1.381, -14.523], [-3.731, 2.782, -12.671], [-1.048, 0.01, -12.671], [-1.076, 2.75, -12.661], [-3.704, -0.006, -12.662], [-6.38, -0.124, -12.653], [-6.372, 3.069, -12.395], [-4.913, 2.78, -10.742], [-7.838, 2.779, -10.742], [-6.376, -0.02, -10.714], [-1.582, 2.762, -10.604], [-3.199, 0.002, -10.606], [-3.218, 1.855, -10.112], [-1.562, 4.616, -10.111], [-7.975, -0.943, -10.043], [-4.777, -0.942, -10.044], [-6.376, 1.77, -9.978], [-3.203, 1.861, -8.122], [-1.578, 4.622, -8.121], [-4.79, -0.924, -8.084], [-7.962, -0.925, -8.083], [-6.376, 1.824, -8.058], [-3.182, 0.014, -7.492], [-1.599, 2.775, -7.492], [-0.005, 0.001, -7.448], [-4.776, 2.762, -7.448], [-6.376, -0.018, -7.43], [-6.376, -0.001, -5.487], [-3.186, 0.004, -5.522], [-4.782, 2.762, -5.498], [0.001, 0.001, -5.498], [-1.596, 2.765, -5.522], [-0.006, 1.843, -4.87], [-4.775, -0.918, -4.87], [-6.376, 1.843, -4.866], [-1.598, 4.602, -4.876], [-3.184, 1.84, -4.876], [0.0, 1.841, -2.917], [-4.783, -0.92, -2.917], [-6.377, 1.841, -2.917], [-1.594, 4.602, -2.917], [-3.188, 1.841, -2.917], [-6.377, 0.0, -2.277], [-3.188, 0.0, -2.277], [-4.783, 2.761, -2.277], [0.0, 0.0, -2.277], [-1.594, 2.761, -2.277], [-6.377, 0.0, -0.32], [-3.188, 0.0, -0.32], [-4.783, 2.761, -0.32], [0.0, 0.0, -0.32], [-1.594, 2.761, -0.32], [0.0, 1.841, 0.32], [-4.783, -0.92, 0.32], [-6.377, 1.841, 0.32], [-1.594, 4.602, 0.32], [-3.188, 1.841, 0.32], [0.0, 1.841, 2.277], [-4.783, -0.92, 2.277], [-6.377, 1.841, 2.277], [-1.594, 4.602, 2.277], [-3.188, 1.841, 2.277], [-6.377, 0.0, 2.917], [-3.188, 0.0, 2.917], [-4.783, 2.761, 2.917], [0.0, 0.0, 2.917], [-1.594, 2.761, 2.917], [-6.376, -0.006, 4.872], [-3.187, -0.008, 4.871], [-4.782, 2.756, 4.865], [0.002, -0.005, 4.865], [-1.593, 2.754, 4.871], [0.0, 1.831, 5.507], [-4.78, -0.93, 5.507], [-6.376, 1.838, 5.501], [-1.589, 4.595, 5.507], [-3.191, 1.834, 5.507], [-6.374, -0.013, 8.07], [-4.782, -0.942, 7.464], [-3.198, 1.828, 7.456], [-1.579, 4.589, 7.456], [-6.374, 1.832, 7.45], [-4.784, 2.745, 8.109], [-3.179, -0.019, 8.094], [0.007, 5.506, 8.11], [-1.598, 2.742, 8.095], [-7.966, -0.942, 7.464], [-3.164, -0.054, 10.014], [-4.845, 2.692, 10.09], [-1.609, 2.707, 10.015], [-0.027, 1.855, 10.863], [0.072, 5.454, 10.09], [-3.148, 1.771, 10.803], [-6.371, 1.75, 10.702], [-1.624, 4.533, 10.8], [-4.744, -0.905, 10.86], [-6.372, 0.006, 10.029], [-3.784, 3.216, 12.875], [-1.019, 0.436, 12.882], [-6.383, 0.521, 13.031], [-3.78, 0.461, 12.934], [-1.02, 3.199, 12.933], [-6.387, 3.197, 13.118], [-7.717, -0.953, 14.892], [-2.408, 4.549, 14.837], [-2.391, 1.8, 14.853], [-5.052, -0.95, 14.886], [-7.721, 1.778, 14.901], [-5.052, 1.785, 14.904], [-6.386, 3.164, 16.804], [-6.382, 0.422, 16.806], [-1.093, 0.416, 16.798], [-1.086, 3.173, 16.796], [-3.714, 0.414, 16.793], [-3.707, 3.18, 16.8], [-2.398, 1.792, 18.703], [-2.4, 4.554, 18.706], [-5.067, 1.791, 18.709], [-5.064, -0.966, 18.714], [-7.706, 1.79, 18.711], [-7.7, -0.969, 18.709], [-6.385, 3.159, 20.593], [-6.383, 0.422, 20.649], [-1.077, 0.403, 20.615], [-1.085, 3.17, 20.624], [-3.712, 0.419, 20.626], [-3.72, 3.166, 20.617]]}}, {"contact_face": "(110)", "contact_strains_percent": [4.8, 2.1], "area_angstrom2": 61.6, "formula": "Ga63N63Pd42V21", "electron_barrier_eV": 1.01, "hole_barrier_eV": 2.14, "interface_energy_J_per_m2": 1.49, "rough_electron_barrier_at_the_opposite_face_eV": 1.39, "k_mesh": [4, 4, 1], "largest_force_eV_per_angstrom": 0.094, "relaxation_settled": true, "thickest_mixed_layer_angstrom": 2.6, "contact_atoms": 63, "contact_atoms_over_3.6_angstrom_from_the_semiconductors": 42, "structure_from_the_learned_potential": {"lattice_angstrom": [[-1.594, 8.284, 0.0], [-6.377, -5.523, 0.0], [-0.693, -2.279, 38.694]], "species": ["V", "Pd", "Pd", "Pd", "V", "V", "Pd", "Pd", "Pd", "Pd", "Pd", "Pd", "Pd", "V", "Pd", "V", "Pd", "V", "N", "N", "N", "N", "N", "N", "N", "Ga", "Ga", "Ga", "Ga", "Ga", "Ga", "Ga", "N", "N", "N", "N", "N", "N", "N", "Ga", "Ga", "Ga", "Ga", "Ga", "Ga", "Ga", "N", "N", "N", "N", "N", "N", "N", "Ga", "Ga", "Ga", "Ga", "Ga", "Ga", "Ga", "N", "N", "N", "N", "N", "N", "N", "Ga", "Ga", "Ga", "Ga", "Ga", "Ga", "Ga", "N", "N", "N", "N", "N", "N", "N", "Ga", "Ga", "Ga", "Ga", "Ga", "Ga", "Ga", "N", "N", "N", "N", "N", "N", "N", "Ga", "Ga", "Ga", "Ga", "Ga", "Ga", "Ga", "N", "N", "N", "N", "N", "N", "N", "Ga", "Ga", "Ga", "Ga", "Ga", "Ga", "Ga", "N", "N", "N", "N", "N", "N", "N", "Ga", "Ga", "Ga", "Ga", "Ga", "Ga", "Ga", "N", "N", "N", "N", "N", "N", "V", "Ga", "Ga", "Ga", "Ga", "Ga", "Ga", "N", "V", "Pd", "Pd", "Pd", "Pd", "Pd", "Pd", "Ga", "V", "Pd", "Pd", "Pd", "Pd", "Pd", "Pd", "V", "V", "V", "V", "V", "V", "Pd", "Pd", "Pd", "Pd", "Pd", "Pd", "V", "V", "V", "Pd", "Pd", "Pd", "Pd", "Pd", "Pd", "V", "V", "V", "Pd", "Pd", "Pd", "Pd", "Pd", "Pd"], "cartesian_positions_angstrom": [[-0.814, 0.665, -14.908], [-1.517, 3.558, -14.875], [-3.458, 1.477, -14.801], [-5.21, -3.108, -14.831], [-4.25, 4.358, -14.637], [-5.711, -0.295, -14.736], [-6.19, 2.576, -14.772], [-1.894, 6.214, -14.793], [-2.958, -1.161, -14.768], [-4.622, -1.631, -12.744], [-0.564, 2.207, -12.753], [-5.132, 1.21, -12.733], [-3.082, 3.168, -12.695], [-7.121, -0.481, -12.679], [-7.875, 2.338, -12.662], [-2.618, 0.227, -12.594], [-3.456, 5.844, -12.619], [-5.665, 3.983, -12.408], [-6.424, -0.052, -10.812], [-3.128, 0.056, -10.767], [-4.71, -2.869, -10.771], [-4.846, 2.861, -10.793], [-1.558, 2.778, -10.673], [-7.965, 2.742, -10.577], [-3.191, 5.54, -10.526], [-4.779, -0.949, -10.18], [-3.19, 1.917, -10.109], [-6.378, 1.807, -10.09], [-6.353, -3.692, -10.064], [-1.612, 4.582, -10.001], [-1.564, -0.916, -9.988], [-4.741, 4.639, -9.918], [-4.774, -0.926, -8.2], [-3.206, 1.855, -8.151], [-6.359, 1.82, -8.127], [-6.365, -3.675, -8.101], [-1.588, 4.601, -8.067], [-1.601, -0.906, -8.056], [-4.783, 4.599, -8.02], [-3.204, 0.012, -7.481], [-7.953, 2.765, -7.462], [-1.594, 2.749, -7.464], [-6.357, -0.01, -7.472], [-4.793, -2.743, -7.451], [-4.788, 2.745, -7.442], [-3.176, 5.534, -7.42], [-4.784, -2.75, -5.509], [-6.368, -0.004, -5.524], [-3.197, 0.004, -5.529], [-4.783, 2.757, -5.504], [0.01, -0.0, -5.512], [-1.598, 2.755, -5.515], [-3.184, 5.525, -5.486], [-6.376, -3.681, -4.867], [-1.587, 4.598, -4.866], [-4.78, -0.915, -4.86], [-6.376, 1.835, -4.863], [-1.594, -0.911, -4.87], [-3.188, 1.839, -4.863], [-4.784, 4.604, -4.865], [-6.377, -3.682, -2.917], [-1.594, 4.602, -2.917], [-4.783, -0.92, -2.917], [-6.377, 1.841, -2.917], [-1.594, -0.92, -2.917], [-3.188, 1.841, -2.917], [-4.783, 4.602, -2.917], [-4.783, -2.761, -2.277], [-6.377, 0.0, -2.277], [-3.188, 0.0, -2.277], [-4.783, 2.761, -2.277], [0.0, 0.0, -2.277], [-1.594, 2.761, -2.277], [-3.188, 5.522, -2.277], [-4.783, -2.761, -0.32], [-6.377, 0.0, -0.32], [-3.188, 0.0, -0.32], [-4.783, 2.761, -0.32], [0.0, 0.0, -0.32], [-1.594, 2.761, -0.32], [-3.188, 5.522, -0.32], [-6.377, -3.682, 0.32], [-1.594, 4.602, 0.32], [-4.783, -0.92, 0.32], [-6.377, 1.841, 0.32], [-1.594, -0.92, 0.32], [-3.188, 1.841, 0.32], [-4.783, 4.602, 0.32], [-6.377, -3.682, 2.277], [-1.594, 4.602, 2.277], [-4.783, -0.92, 2.277], [-6.377, 1.841, 2.277], [-1.594, -0.92, 2.277], [-3.188, 1.841, 2.277], [-4.783, 4.602, 2.277], [-4.783, -2.761, 2.917], [-6.377, 0.0, 2.917], [-3.188, 0.0, 2.917], [-4.783, 2.761, 2.917], [0.0, 0.0, 2.917], [-1.594, 2.761, 2.917], [-3.188, 5.522, 2.917], [-4.784, -2.763, 4.88], [-6.382, -0.007, 4.878], [-3.19, 0.001, 4.881], [-4.778, 2.76, 4.877], [-0.005, 0.002, 4.878], [-1.597, 2.762, 4.882], [-3.188, 5.521, 4.88], [-6.381, -3.678, 5.503], [-1.599, 4.598, 5.514], [-4.783, -0.92, 5.501], [-6.377, 1.839, 5.474], [-1.598, -0.924, 5.504], [-3.184, 1.841, 5.51], [-4.782, 4.603, 5.501], [-6.377, 1.838, 7.429], [-4.785, -0.913, 7.467], [-4.785, 4.601, 7.465], [-1.598, -0.928, 7.473], [-6.385, -3.684, 7.473], [-3.185, 1.846, 7.486], [-1.6, 4.594, 7.494], [-1.589, 2.754, 8.13], [-1.59, 8.277, 8.041], [-6.381, 0.006, 8.057], [-4.792, 2.763, 8.052], [-4.786, -2.758, 8.083], [-3.188, 0.002, 8.099], [-3.2, 5.517, 8.12], [-4.806, -2.741, 10.015], [-7.898, 2.711, 10.027], [-3.174, 0.01, 10.054], [-4.868, 2.718, 10.038], [-3.214, 5.5, 10.077], [-6.392, 0.076, 10.052], [-6.382, 1.838, 10.636], [-1.61, -0.942, 10.76], [-4.747, -0.917, 10.751], [-4.851, 4.626, 10.816], [-6.337, -3.694, 10.808], [-1.633, 4.569, 10.805], [-3.206, 1.848, 10.808], [-1.584, 2.736, 10.124], [-1.338, 2.679, 13.209], [-6.115, 1.753, 12.986], [-4.982, -3.726, 12.98], [-0.837, -0.104, 12.996], [-5.59, -1.052, 13.066], [-3.801, 3.702, 12.995], [-3.408, 0.898, 13.088], [-1.826, 5.543, 13.22], [-3.071, -1.889, 13.33], [-0.23, 1.535, 15.228], [-0.786, 4.218, 15.278], [-3.393, 5.251, 15.258], [-5.498, 3.332, 15.242], [-5.048, 0.606, 15.294], [-2.349, -0.381, 15.294], [-2.85, 2.401, 15.215], [-4.474, -2.165, 15.271], [-1.27, 7.098, 15.382], [-4.524, 2.108, 17.384], [-6.153, -2.49, 17.462], [-2.954, 6.712, 17.448], [-5.093, 4.929, 17.417], [-6.689, 0.32, 17.45], [-1.882, 1.247, 17.428], [-4.016, -0.692, 17.449], [-7.159, 2.997, 17.431], [-2.436, 3.892, 17.432], [-6.21, 1.779, 19.624], [-1.419, 2.735, 19.578], [-2.997, -1.89, 19.543], [-5.154, -3.669, 19.594], [-1.971, 5.504, 19.586], [-3.552, 0.943, 19.584], [-5.642, -1.003, 19.614], [-0.864, -0.105, 19.578], [-4.109, 3.577, 19.568], [-1.485, 6.966, 21.723], [-3.062, 2.448, 21.686], [-4.68, -2.221, 21.746], [-0.455, 1.536, 21.729], [-3.648, 5.177, 21.718], [-5.173, 0.629, 21.782], [-0.917, 4.207, 21.751], [-2.543, -0.443, 21.712], [-5.748, 3.269, 21.763]]}, "structure_relaxed_in_r2scan": {"lattice_angstrom": [[-1.594, 8.284, 0.0], [-6.377, -5.523, 0.0], [-0.559, -2.188, 38.682]], "species": ["V", "Pd", "Pd", "Pd", "V", "V", "Pd", "Pd", "Pd", "Pd", "Pd", "Pd", "Pd", "V", "Pd", "V", "Pd", "V", "N", "N", "N", "N", "N", "N", "N", "Ga", "Ga", "Ga", "Ga", "Ga", "Ga", "Ga", "N", "N", "N", "N", "N", "N", "N", "Ga", "Ga", "Ga", "Ga", "Ga", "Ga", "Ga", "N", "N", "N", "N", "N", "N", "N", "Ga", "Ga", "Ga", "Ga", "Ga", "Ga", "Ga", "N", "N", "N", "N", "N", "N", "N", "Ga", "Ga", "Ga", "Ga", "Ga", "Ga", "Ga", "N", "N", "N", "N", "N", "N", "N", "Ga", "Ga", "Ga", "Ga", "Ga", "Ga", "Ga", "N", "N", "N", "N", "N", "N", "N", "Ga", "Ga", "Ga", "Ga", "Ga", "Ga", "Ga", "N", "N", "N", "N", "N", "N", "N", "Ga", "Ga", "Ga", "Ga", "Ga", "Ga", "Ga", "N", "N", "N", "N", "N", "N", "N", "Ga", "Ga", "Ga", "Ga", "Ga", "Ga", "Ga", "N", "N", "N", "N", "N", "N", "V", "Ga", "Ga", "Ga", "Ga", "Ga", "Ga", "N", "V", "Pd", "Pd", "Pd", "Pd", "Pd", "Pd", "Ga", "V", "Pd", "Pd", "Pd", "Pd", "Pd", "Pd", "V", "V", "V", "V", "V", "V", "Pd", "Pd", "Pd", "Pd", "Pd", "Pd", "V", "V", "V", "Pd", "Pd", "Pd", "Pd", "Pd", "Pd", "V", "V", "V", "Pd", "Pd", "Pd", "Pd", "Pd", "Pd"], "cartesian_positions_angstrom": [[-0.835, 0.608, -14.902], [-1.541, 3.556, -14.87], [-3.46, 1.446, -14.781], [-5.287, -3.146, -14.819], [-4.209, 4.383, -14.682], [-5.731, -0.304, -14.734], [-6.169, 2.549, -14.773], [-1.918, 6.221, -14.775], [-3.022, -1.209, -14.798], [-4.673, -1.662, -12.756], [-0.645, 2.218, -12.716], [-5.154, 1.198, -12.727], [-3.153, 3.192, -12.725], [-7.108, -0.473, -12.722], [-7.847, 2.337, -12.661], [-2.65, 0.151, -12.62], [-3.472, 5.887, -12.613], [-5.662, 4.013, -12.476], [-6.416, -0.038, -10.78], [-3.128, 0.052, -10.761], [-4.708, -2.854, -10.75], [-4.833, 2.858, -10.763], [-1.556, 2.781, -10.652], [-7.955, 2.75, -10.576], [-3.194, 5.543, -10.533], [-4.776, -0.949, -10.174], [-3.19, 1.918, -10.121], [-6.366, 1.818, -10.084], [-6.346, -3.684, -10.067], [-1.607, 4.595, -10.016], [-1.557, -0.91, -10.005], [-4.745, 4.634, -9.934], [-4.771, -0.924, -8.175], [-3.199, 1.853, -8.139], [-6.358, 1.826, -8.104], [-6.361, -3.674, -8.087], [-1.586, 4.605, -8.062], [-1.596, -0.904, -8.052], [-4.779, 4.6, -8.014], [-3.199, 0.013, -7.485], [-7.951, 2.767, -7.468], [-1.591, 2.752, -7.476], [-6.356, -0.008, -7.476], [-4.786, -2.744, -7.456], [-4.781, 2.748, -7.448], [-3.174, 5.536, -7.432], [-4.782, -2.75, -5.5], [-6.367, -0.004, -5.513], [-3.193, 0.005, -5.519], [-4.78, 2.758, -5.496], [0.01, 0.001, -5.505], [-1.596, 2.756, -5.512], [-3.182, 5.526, -5.484], [-6.375, -3.68, -4.875], [-1.587, 4.598, -4.876], [-4.778, -0.915, -4.868], [-6.374, 1.836, -4.872], [-1.592, -0.912, -4.877], [-3.186, 1.84, -4.871], [-4.782, 4.604, -4.873], [-6.377, -3.682, -2.917], [-1.594, 4.602, -2.917], [-4.783, -0.92, -2.917], [-6.377, 1.841, -2.917], [-1.594, -0.92, -2.917], [-3.188, 1.841, -2.917], [-4.783, 4.602, -2.917], [-4.783, -2.761, -2.277], [-6.377, 0.0, -2.277], [-3.188, 0.0, -2.277], [-4.783, 2.761, -2.277], [0.0, 0.0, -2.277], [-1.594, 2.761, -2.277], [-3.188, 5.522, -2.277], [-4.783, -2.761, -0.32], [-6.377, 0.0, -0.32], [-3.188, 0.0, -0.32], [-4.783, 2.761, -0.32], [0.0, 0.0, -0.32], [-1.594, 2.761, -0.32], [-3.188, 5.522, -0.32], [-6.377, -3.682, 0.32], [-1.594, 4.602, 0.32], [-4.783, -0.92, 0.32], [-6.377, 1.841, 0.32], [-1.594, -0.92, 0.32], [-3.188, 1.841, 0.32], [-4.783, 4.602, 0.32], [-6.377, -3.682, 2.277], [-1.594, 4.602, 2.277], [-4.783, -0.92, 2.277], [-6.377, 1.841, 2.277], [-1.594, -0.92, 2.277], [-3.188, 1.841, 2.277], [-4.783, 4.602, 2.277], [-4.783, -2.761, 2.917], [-6.377, 0.0, 2.917], [-3.188, 0.0, 2.917], [-4.783, 2.761, 2.917], [0.0, 0.0, 2.917], [-1.594, 2.761, 2.917], [-3.188, 5.522, 2.917], [-4.78, -2.759, 4.872], [-6.379, -0.004, 4.868], [-3.184, 0.003, 4.873], [-4.774, 2.765, 4.868], [-0.002, 0.005, 4.868], [-1.592, 2.766, 4.872], [-3.183, 5.524, 4.872], [-6.377, -3.676, 5.51], [-1.596, 4.602, 5.523], [-4.78, -0.916, 5.506], [-6.374, 1.842, 5.481], [-1.592, -0.922, 5.513], [-3.18, 1.844, 5.514], [-4.777, 4.607, 5.51], [-6.369, 1.844, 7.421], [-4.78, -0.91, 7.456], [-4.774, 4.609, 7.461], [-1.587, -0.921, 7.467], [-6.378, -3.678, 7.464], [-3.177, 1.853, 7.471], [-1.593, 4.601, 7.488], [-1.583, 2.759, 8.147], [-1.581, 8.286, 8.06], [-6.372, 0.01, 8.071], [-4.781, 2.768, 8.061], [-4.778, -2.754, 8.105], [-3.182, 0.007, 8.111], [-3.19, 5.527, 8.147], [-4.788, -2.729, 10.022], [-7.872, 2.724, 10.028], [-3.162, 0.022, 10.04], [-4.854, 2.724, 10.026], [-3.197, 5.52, 10.097], [-6.38, 0.097, 10.047], [-6.354, 1.854, 10.633], [-1.594, -0.906, 10.792], [-4.73, -0.905, 10.794], [-4.839, 4.639, 10.862], [-6.33, -3.672, 10.852], [-1.607, 4.584, 10.821], [-3.188, 1.854, 10.846], [-1.575, 2.753, 10.115], [-1.459, 2.564, 13.277], [-6.202, 1.73, 12.959], [-5.006, -3.776, 13.006], [-0.907, -0.137, 13.049], [-5.702, -1.097, 13.047], [-3.854, 3.674, 13.002], [-3.507, 0.813, 13.067], [-1.84, 5.466, 13.247], [-3.193, -1.906, 13.338], [-0.242, 1.478, 15.225], [-0.837, 4.164, 15.282], [-3.464, 5.228, 15.237], [-5.54, 3.273, 15.26], [-5.116, 0.556, 15.266], [-2.407, -0.394, 15.296], [-2.914, 2.325, 15.206], [-4.526, -2.178, 15.231], [-1.314, 7.053, 15.393], [-4.548, 2.072, 17.379], [-6.182, -2.508, 17.477], [-2.95, 6.698, 17.417], [-5.122, 4.922, 17.404], [-6.718, 0.278, 17.429], [-1.878, 1.222, 17.419], [-4.038, -0.687, 17.436], [-7.172, 2.973, 17.44], [-2.482, 3.874, 17.425], [-6.188, 1.769, 19.602], [-1.415, 2.751, 19.585], [-2.98, -1.866, 19.534], [-5.144, -3.652, 19.575], [-1.961, 5.494, 19.568], [-3.508, 0.938, 19.575], [-5.635, -0.972, 19.603], [-0.834, -0.099, 19.588], [-4.109, 3.585, 19.566], [-1.432, 6.97, 21.749], [-3.033, 2.504, 21.702], [-4.601, -2.163, 21.725], [-0.401, 1.584, 21.713], [-3.604, 5.188, 21.703], [-5.098, 0.646, 21.76], [-0.87, 4.263, 21.753], [-2.471, -0.41, 21.724], [-5.735, 3.286, 21.74]]}}], "notes_on_the_results": {"notes": ["in 3 of its 4 cells the two crystals have mixed, so the interface isn't abrupt: the barrier there is that of the mixed layer found, and not of the contact's own crystal and face, and the interface energy includes the heat of that reaction, as far as this thin cell and short search let it go", "the search could add or remove atoms at the chemical potentials given, as if from a reservoir, and the interface energy includes what that gained; had the two crystals been their only source, with pure elements left over, the same cells would give 1.54 J/m², or less if those elements reacted in turn"]}, "run_times": ["structure search with the learned potential PET-MAD, 8 runs (132 to 207 atoms): 675 to 1,473 s each on 16 vCPUs (AMD EPYC, Intel Xeon).", "r²SCAN relaxation in our DFT code, 4 runs (132 to 189 atoms): 367 to 919 s each on 16 vCPUs (AMD EPYC).", "r²SCAN single point in our DFT code (180 atoms): 713 s on 16 vCPUs (AMD EPYC).", "r²SCAN single point in our DFT code, 3 runs (132 to 189 atoms): 322 to 364 s each on 16 vCPUs (AMD EPYC, Intel Xeon)."]}